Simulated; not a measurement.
{"formula": "Zr4IrGa", "space_group": "I422", "property": "relaxed structure and formation energy", "method": {"name": "r²SCAN", "program": "dft", "known_error": "On alloys and other crystals with few anions or none in our tests, it missed measured formation enthalpies by 0.05 eV per atom and volumes by 1.5% on average. Its competing phases and elements may have used any of our builds. Put on one zero, their energies agreed within 0.13 meV per atom in nine of ten, but about one magnetic run in fifty ended in another state."}, "notes": ["A learned potential took the relaxation's first steps, and DFT finished it. No distortion of lower symmetry was looked for, except any that an order of spins or orbitals brings, so the crystal may be unstable against one.", "The values with spin–orbit coupling rest on a further run, with no atom moved. All the others leave it out.", "The hull is built from a list of measured and predicted phases of these elements, in the same method. Most of those were relaxed by a learned potential and then loosely by DFT, which in a few left the potential's cell as it was.", "In our tests the cohesive energies of 22 transition metals missed by 0.4 eV per atom on average, and a compound carries its elements' errors in proportion.", "The states at the Fermi level are averaged over about 0.1 eV.", "The formation energy is relative to ω-Zr (lower in r²SCAN than its usual form), fcc Ir and α-Ga."], "values": {"formation_energy_eV_per_atom": -0.595, "energy_above_hull_meV_per_atom": 53, "cohesive_energy_eV_per_atom": 6.05, "band_gap_eV": 0.0, "states_at_fermi_level_per_eV_per_atom": 0.72, "unenhanced_sommerfeld_coefficient_mJ_per_K2_per_mol_of_atoms": 1.69, "density_g_per_cm3": 8.65, "volume_Å3_per_atom": 20.05, "magnetic_order": "none", "formation_energy_with_spin_orbit_eV_per_atom": -0.594, "band_gap_with_spin_orbit_eV": 0.0, "states_at_fermi_level_with_spin_orbit_per_eV_per_atom": 0.79, "dimensions_of_bonding": 3, "is_polar": false, "nearest_neighbours_Å": {"Ir–Ga": 2.7, "Zr–Ir": 2.85}, "neighbours": {"Zr": "2 Ir at 2.85 Å, 2 Ga at 2.85 Å and 11 Zr at 3.02 to 3.54 Å", "Ir": "2 Ga at 2.70 Å and 8 Zr at 2.85 Å", "Ga": "2 Ir at 2.70 Å and 8 Zr at 2.85 Å"}, "lowest_mixture_of_other_formulas": [{"formula": "Zr2Ga", "space_group": "I4/mcm", "share_of_atoms": 0.5, "formation_energy_eV_per_atom": -0.53, "structure_is_from": "the Materials Project"}, {"formula": "Zr2Ir", "space_group": "Pnma", "share_of_atoms": 0.5, "formation_energy_eV_per_atom": -0.765, "structure_is_from": "Alexandria"}], "energy_above_that_mixture_meV_per_atom": 53}, "structure": {"cell": {"a": 6.669, "c": 5.409}, "sites": [["Zr", "8j", 0.1602, 0.6602, 0.25], ["Ir", "2a", 0, 0, 0], ["Ga", "2b", 0, 0, 0.5]], "relaxed_in": "r²SCAN", "before_relaxation": {"source": "a calculated one from the Alexandria database", "space_group": "I422", "cell": {"a": 6.706, "c": 5.413}, "sites": [["Zr", "8j", 0.1598, 0.6598, 0.25], ["Ir", "2a", 0, 0, 0], ["Ga", "2b", 0, 0, 0.5]]}}, "notes_on_the_results": {"notes": ["Another structure of this formula, one from Alexandria in space group P4/mcc, lies 11 meV per atom below the crystal. That structure has a formation energy of −0.605 eV per atom and 20.4 Å³ per atom, and is listed with 12 atoms in its primitive cell. On its own mesh of k-points, that structure's gap is zero in r²SCAN.", "No lower state came from starting with parallel or opposed spins."]}, "run_times": {"relaxation_and_ground_state": ["The learned potential PET-MAD, first guess at the structure, which DFT may not use (6 atoms): 11 s on 4 vCPUs (AMD EPYC).", "r²SCAN single point, 11 runs: from 11 s (6 atoms, 256 k-points, light settings) to 1.7 min (12 atoms, 128 k-points, spin-polarised, light settings) on 4 vCPUs (Intel Xeon), summing to 5.9 min.", "r²SCAN relaxation (6 atoms, 7×7×7 k-mesh, 4 steps): 17 s on 4 vCPUs (Intel Xeon).", "r²SCAN single point with band energies (6 atoms, 360 k-points, bands at 163 k-points): 46 s on 4 vCPUs (Intel Xeon).", "r²SCAN single point with density of states (6 atoms, 6×6×6 k-mesh, 12×12×12 k-mesh for the density of states): 21 s on 4 vCPUs (Intel Xeon).", "r²SCAN+SOC single point with density of states (6 atoms, 6×6×6 k-mesh, 12×12×12 k-mesh for the density of states): 16 s on 16 vCPUs (AMD EPYC).", "Together these used 34 vCPU-minutes."]}}